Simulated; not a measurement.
{"formula": "CaRuO3", "space_group": "R-3", "property": "magnetocrystalline anisotropy and orbital moments", "method": {"name": "r²SCAN with spin–orbit coupling", "program": "dft", "known_error": "Our tests hardly cover such a crystal, and so don't give its error."}, "notes": ["These values belong to the calculated collinear order, which may well not be the real one, and another order would have others.", "With 4d and 5d ions we have set three insulators against measurements, whose sizes are uncertain by a factor of two or three. For SrRu₂O₆ and NaOsO₃ r²SCAN gave the measured easy axis, but a smaller size, by up to about five times, or fifteen with canting left out. For (NH₄)₂ReF₆, with rubidium standing in for its ammonium, it gave about twice the size that a powder's susceptibility suggests, and the other sign.", "The finest k-mesh has 432 points, with a smearing of 0.05 eV.", "The anisotropy is for 0 K, and includes the dipolar energy.", "The remaining notes are on the crystal's structure and ground state.", "r²SCAN can choose the wrong magnetic order, or give one to a crystal that really has none."], "caution": "Some of these results are doubtful; see the notes after them.", "structure": {"cell": {"a": 5.417, "c": 14.753}, "sites": [["Ca", "6c", 0, 0, 0.1364], ["Ru", "6c", 0, 0, 0.3383], ["O", "18f", 0.013, 0.3907, 0.9262]], "relaxed_in": "r²SCAN", "starting_structure": "a calculated one from the Open Quantum Materials Database"}, "values": {"anisotropy_constant_MJ_per_m3": -11.0, "anisotropy_energy_meV_per_magnetic_atom": -4.3, "easy_plane_at_right_angles_to": "c", "direction_is_clear_of_the_known_error": null}, "ground_state": {"method": "r²SCAN", "program": "dft", "energy_above_hull_meV_per_atom": 89, "magnetic_order": "antiferromagnetic", "kind_of_order_is_decided_in_this_method": false}, "notes_on_the_results": {"notes": ["In the calculated order, spins are opposed in all of the Ru–Ru pairs at 3.13 Å. The real crystal's pattern can be another.", "These values may be far off, even in sign, since it is an insulator whose Ru has 3 of one spin's d orbitals, and 1 of the other's, over 80% full. In a 4d or 5d ion with four d electrons, spin–orbit coupling may really cancel the moment.", "The anisotropy is from self-consistent runs with spin–orbit coupling, since second variation fails for it. In r²SCAN, without the coupling, the spin moments within atomic spheres are Ru ±1.09 μB. Without spin–orbit coupling, and on a rough k-mesh, the gap is about 0.6 eV. With the coupling, the narrowest in the self-consistent runs is 0.56 eV.", "The spins come out lying in the plane at right angles to c. Along c they cost 4.28 meV per magnetic atom more, so K = −10.97 MJ/m³.", "No orbital moments are given, since they come from second variation, which fails for this crystal.", "The remaining notes are on the crystal's structure and ground state.", "The crystal lies 89 meV per atom above another structure of this formula, a measured one (COD 1533864) in space group Pnma.", "The magnetic order is undecided, since the states that were compared may fill their orbitals differently.", "Without a U, the gap in r²SCAN of a compound with moments on an open d shell can be several times too narrow.", "The ground state leaves out spin–orbit coupling, which is strong on Ru, and can change or remove the moments, and with them the order and any gap."]}, "run_times": {"this_property": ["r²SCAN single point with force-theorem magnetic anisotropy, stopped by an error (10 atoms, 5×5×5 k-mesh, spin-polarised): 17 s on 16 vCPUs (AMD EPYC).", "r²SCAN single point (10 atoms, 5×5×5 k-mesh, spin-polarised): 23 s on 4 vCPUs (AMD EPYC).", "pymatgen, Ewald sums of magnetic dipoles: 1 s on 4 vCPUs (AMD EPYC).", "r²SCAN+SOC single point, 4 runs (10 atoms): from 37 s (5×5×5 k-mesh) to 4.5 min (432 k-points) on 16 vCPUs (AMD EPYC), summing to 9.2 min.", "Together these used 2.5 vCPU-hours."]}}